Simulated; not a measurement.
{"formula": "Mg2Sn2AsP3", "space_group": "C2", "property": "surface energy and band edges", "of": {"face": "(1 0 0)", "termination": "half a plane of P, with MgSn at 1.42 Å beneath it as cut"}, "method": {"name": "r²SCAN+rVV10 on a slab, with HSE06 for the band edges that are marked so", "program": "dft", "known_error": "In our tests on ten faces, ionisation energies were on average 0.4 eV off in HSE06 and 0.8 in r²SCAN, and up to 1.1 and 1.7 too low (MgO), and seven faces' affinities 0.3 and 0.4 eV off on average, and up to 0.9 and 1.2; the surface energy is untested."}, "notes": ["The band edges are the crystal's own, and leave out the face's states in the gap.", "The cut leaves half of one plane on each side, and a face that ends in a whole plane can have very different values.", "The cut breaks 5.7 Mg–P (2.54 Å) and 5.7 Sn–P (2.52 Å) bonds per nm², for the two new faces together.", "The slab is bare and stoichiometric. A learned potential (PET-OMat) chose its cut and starting positions, from which r²SCAN+rVV10 relaxed it, with its middle held. A reconstruction may have been missed.", "The values leave out spin–orbit coupling.", "The remaining notes are on the crystal's structure and ground state.", "The gap in r²SCAN+rVV10 is typically 20 to 30% too narrow, by our tests."], "caution": "Some of these results are doubtful; see the notes after them.", "structure": {"cell": {"a": 12.981, "b": 5.911, "c": 5.949, "beta": 117.08}, "sites": [["Mg", "4c", 0.129, 0, 0.871], ["Sn", "4c", 0.1257, 0.4899, 0.3791], ["As", "2a", 0, 0.7481, 0], ["P", "2b", 0, 0.2456, 0.5], ["P", "4c", 0.2496, 0.2421, 0.2555]], "relaxed_in": "r²SCAN+rVV10", "starting_structure": "a calculated one from the Open Quantum Materials Database", "slab": {"atoms": 64, "thickness_A": 23.1, "surface_cell": {"a": 5.91, "b": 11.9, "gamma": 90.0}}}, "values": {"surface_energy_J_per_m2": 0.96, "ionisation_energy_eV": 5.59, "electron_affinity_eV": 4.02, "ionisation_energy_hse06_eV": 5.81, "electron_affinity_hse06_eV": 3.9, "gap_at_face_eV": 0.57, "filled_surface_states_above_valence_top_eV": 0.54, "empty_surface_states_below_conduction_bottom_eV": 0.45, "tensile_surface_stress_averaged_over_directions_N_per_m": 1.0, "outer_atoms_move_out_from_slab_middle_A": {"P": 0.06}}, "ground_state": {"method": "r²SCAN+rVV10", "program": "dft", "energy_above_hull_meV_per_atom": 2, "magnetic_order": "none"}, "notes_on_the_results": {"notes": ["Relaxing forms new P–P bonds of 2.20 Å.", "It moves Sn atoms by up to 1.1 Å, so the values are of a face that has rearranged, and may no longer end as it was cut.", "Another cut of this face gives 0.93 J/m², as the mean of its two sides."]}, "run_times": {"this_property": ["The learned potential PET-OMat, first guess at the structure, which DFT may not use (8 atoms): 17 s on 4 vCPUs (AMD EPYC).", "The learned potential PET-OMat, screening and relaxations of candidate slabs, 3 runs (at most 128 atoms): from 57 s (1 face) to 4.1 min (15 faces) on 16 vCPUs, summing to 6.0 min.", "r²SCAN+rVV10 single point, 14 runs: from 6 s (8 atoms, 54 k-points) to 2.8 min (64 atoms, 6 k-points, cell with vacuum) on 4 vCPUs, summing to 13 min.", "r²SCAN+rVV10 single point, 4 runs: from 10 s (16 atoms, 90 k-points) to 92 s (32 atoms, 80 k-points, cell with vacuum) on 16 vCPUs, summing to 2.5 min.", "r²SCAN+rVV10 single point, 3 runs: from 4 s (8 atoms, 1,040 k-points) to 9 s (64 atoms, 40 k-points, cell with vacuum) on one H100 GPU, summing to 18 s.", "r²SCAN+rVV10 relaxation in a fixed cell, 2 runs (cell with vacuum, 5 steps): 84 s (24 atoms, 9 k-points) and 4.4 min (48 atoms, 6 k-points) on 4 vCPUs (Intel Xeon).", "r²SCAN+rVV10 relaxation in a fixed cell, 3 runs (cell with vacuum): from 16 s (24 atoms, 9 k-points, 5 steps) to 92 s (48 atoms, 6 k-points, 6 steps) on 16 vCPUs, summing to 2.5 min.", "r²SCAN+rVV10 single point with band energies (40 atoms, 9 k-points, bands at 20 k-points, cell with vacuum): 34 s on 16 vCPUs (AMD EPYC).", "r²SCAN+rVV10 single point with band energies (8 atoms, 32 k-points, bands at 1 k-point): 5 s on 4 vCPUs (Intel Xeon 6975P-C).", "HSE06 single point with band energies (8 atoms, 48 k-points, bands at 2 k-points): 37 s on 16 vCPUs (Intel Xeon).", "r²SCAN+rVV10 single point with band energies (8 atoms, 48 k-points, bands at 1 k-point): 6 s on 4 vCPUs (Intel Xeon 6975P-C).", "r²SCAN+rVV10 single point with band energies, 5 runs (cell with vacuum): from 71 s (40 atoms, 9 k-points, bands at 20 k-points) to 5.1 min (64 atoms, 15 k-points, bands at 18 k-points) on 16 vCPUs, summing to 13 min.", "r²SCAN+rVV10 single point, 4 runs: from 26 s (24 atoms, 4 k-points, cell with vacuum) to 75 s (40 atoms, 9 k-points, cell with vacuum) on 4 vCPUs (Intel Xeon), summing to 2.8 min.", "r²SCAN+rVV10 single point, 12 runs (cell with vacuum): from 8 s (48 atoms, 3 k-points) to 3.4 min (32 atoms, 100 k-points) on 16 vCPUs, summing to 9.5 min.", "r²SCAN+rVV10 single point (8 atoms, 1,200 k-points): 4 s on one H100 GPU.", "HSE06 single point, 6 runs (cell with vacuum): from 25 s (24 atoms, 4 k-points) to 4.2 min (48 atoms, 6 k-points) on 16 vCPUs, summing to 10 min.", "r²SCAN+rVV10 relaxation in a fixed cell, 7 runs (cell with vacuum): from 23 s (48 atoms, 6 k-points, 6 steps) to 3.3 min (64 atoms, 8 k-points, 7 steps) on 16 vCPUs, summing to 10 min.", "Together these used 16 vCPU-hours and 21 s of an H100.", "These runs were for 8 cuts of its faces together."]}}